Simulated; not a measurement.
{"material": "amorphous Ge₃₂As₁₂Se₂₈Te₂₈", "nominal_atomic_percent": {"As": 12.0, "Ge": 32.0, "Se": 28.0, "Te": 28.0}, "how_its_cells_were_made": "A learned potential (a NEP) cooled 6 melts of about 100 atoms (starting temperature 1200 K) at 0.7 K/ps, under 0.3 GPa, and another, PET-MAD, annealed them. VASP, in r²SCAN+rVV10 without spin, then relaxed each glass's atoms and volume at 0 K. The melts were cooled under a load, which was chosen to bring six trial glasses near their measured densities. So fast a quench leaves more disorder than a real glass has, and the composition may really crystallise or unmix.", "cell": "Number 6 of 6. One cell's values scatter about the glass's.", "atoms_in_the_cell": {"As": 12, "Ge": 32, "Se": 28, "Te": 28}, "structure": {"method": "A learned potential's quench, last relaxed in r²SCAN+rVV10 by our DFT code.", "cubic_cell_side_angstrom": 14.502, "positions_angstrom": {"As": [[12.32, 13.61, 11.63], [9.09, 10.35, 0.79], [11.52, 1.83, 4.38], [12.08, 0.46, 2.37], [1.28, 13.87, 2.31], [1.29, 12.54, 12.5], [7.15, 8.01, 4.17], [13.84, 13.74, 13.57], [13.48, 12.86, 2.57], [12.21, 0.52, 6.32], [12.15, 11.15, 11.67], [9.04, 10.41, 12.79]], "Ge": [[0.32, 7.9, 14.0], [4.44, 0.85, 12.53], [9.7, 1.85, 11.19], [6.15, 0.69, 10.68], [4.66, 11.15, 11.65], [2.95, 9.12, 11.73], [8.9, 4.49, 13.35], [13.61, 7.3, 3.42], [11.58, 2.35, 7.87], [2.23, 5.86, 9.74], [3.09, 5.13, 6.38], [4.74, 1.44, 4.97], [11.81, 5.8, 6.66], [4.84, 2.88, 14.06], [9.88, 5.97, 10.14], [5.82, 6.51, 2.77], [13.17, 5.53, 8.67], [9.26, 6.34, 1.81], [8.46, 10.9, 7.2], [1.05, 14.12, 4.78], [14.5, 11.07, 10.99], [12.63, 10.45, 14.0], [5.91, 7.56, 6.21], [9.89, 8.4, 8.95], [4.19, 12.78, 3.62], [10.55, 8.36, 1.26], [2.61, 7.09, 4.49], [3.02, 5.52, 13.36], [5.54, 4.24, 9.01], [2.05, 13.84, 10.59], [7.77, 12.28, 4.45], [8.21, 12.78, 12.71]], "Se": [[10.13, 4.1, 7.03], [0.29, 10.3, 0.39], [5.04, 4.68, 12.42], [0.62, 8.8, 11.1], [13.46, 3.2, 9.13], [11.98, 9.02, 3.05], [2.48, 1.51, 11.38], [3.92, 12.57, 9.78], [7.13, 6.76, 0.77], [11.04, 11.75, 0.82], [7.47, 2.41, 11.73], [12.24, 6.75, 10.5], [3.82, 7.68, 2.41], [3.09, 3.83, 8.82], [10.85, 3.82, 11.71], [2.36, 11.68, 2.63], [10.11, 0.87, 9.1], [12.85, 5.31, 4.59], [7.38, 13.13, 10.53], [3.13, 7.93, 13.87], [4.65, 0.37, 2.65], [9.37, 10.57, 5.02], [5.76, 5.14, 6.45], [12.01, 8.13, 13.85], [0.73, 8.67, 4.43], [8.78, 13.85, 2.93], [5.89, 11.14, 3.51], [9.97, 10.91, 9.02]], "Te": [[6.85, 9.13, 12.09], [4.13, 12.94, 13.75], [6.15, 3.89, 3.34], [0.29, 14.1, 8.7], [14.02, 2.13, 1.85], [8.88, 1.46, 4.31], [3.37, 13.61, 6.01], [10.7, 4.48, 0.85], [10.27, 0.0, 13.12], [0.73, 6.85, 7.85], [7.12, 8.83, 8.19], [2.85, 3.93, 0.91], [0.91, 5.19, 11.87], [9.07, 6.31, 4.38], [6.73, 13.54, 0.23], [7.02, 2.79, 1.01], [4.24, 7.43, 10.15], [9.07, 7.17, 12.43], [0.04, 1.87, 5.66], [0.11, 5.97, 1.49], [2.67, 3.1, 4.59], [3.7, 8.83, 6.26], [5.68, 1.59, 8.29], [11.34, 8.33, 6.76], [13.81, 1.85, 13.6], [0.26, 11.37, 8.45], [7.29, 13.2, 6.83], [13.73, 12.26, 5.1]]}}, "density": {"method": "The volume that VASP's r²SCAN+rVV10 gave after the learned potential's quench.", "known_error": "It was about 4% under the measured density in 32 chalcogenide glasses and films.", "g_per_cm3": 4.9}, "thermal_conductivity": {"method": "Calculated by the harmonic theory of Allen and Feldman, in r²SCAN+rVV10 without spin, by our plane-wave PAW DFT code. That relaxed the cell's atoms again at its volume, to 0.003 eV/Å, and found its force constants by perturbation theory, at 300 eV and Γ. They were interpolated to 4×4×4 wavevectors, with the long-ranged forces of the Born charges. A mode's diffusivity sums its couplings to the others by the heat flux, and we gave that sum's delta function a Gaussian's standard deviation of 0.37 meV, which is four spacings of the lower half of the modes. The modes have Bose–Einstein statistics, and the structure is frozen at every temperature. Anharmonicity, the long free paths of sound waves, any electrons' heat and a film's interfaces are left out.", "known_error": "It usually reads low, and it failed its check on changes. For about 35 chalcogenide glasses and films at room temperature, it gave a median of about 0.75 of the measured value, and 0.6 to 1.15 for eight in ten. Most bulk selenides read about 0.7, as did Ge₂Sb₂Te₅, the best-measured film, while one laboratory's films and two Te-rich glasses mostly read high. It followed the changes among bulk Ge–Ga–Se glasses, but among like tellurides it did worse than assuming none. Other temperatures are unchecked, and many such glasses soften or crystallise below 600 K.", "at_300_k_w_per_m_k": 0.15, "along_x_y_and_z_at_300_k_w_per_m_k": [0.167, 0.142, 0.142], "by_temperature_w_per_m_k": {"100 K": 0.138, "150 K": 0.145, "200 K": 0.148, "250 K": 0.15, "300 K": 0.15, "400 K": 0.151, "500 K": 0.152, "600 K": 0.152}, "notes_on_the_results": {"cautions": ["It had an imaginary mode of 2.6 cm⁻¹ at Γ, and was pushed along that and relaxed again."]}}, "dielectric_response": {"method": "Perturbation theory in r²SCAN+rVV10 by our DFT code, on one shifted k-point, with the ions' part from the harmonic modes at Γ. One soft mode can dominate that part in a cell.", "known_error": "These weren't checked against measurements, and defect levels in a quenched cell's gap can inflate them. In 99 chalcogenide cells the electronic constant was a median 6% above that of a method in VASP, and the static one 9%. In this cell, the program warned that the k-points may be too few for this response.", "electronic_dielectric_constant": 12.0, "static_dielectric_constant": 20.7, "mean_born_charges_e": {"As": 0.15, "Ge": 2.23, "Se": -1.82, "Te": -0.8}}, "run_times": ["r²SCAN+rVV10 relaxation, perturbation theory with a field and Allen–Feldman sums in our DFT code (100 atoms): 2,049 s on 16 vCPUs (AMD EPYC)."]}